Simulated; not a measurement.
{"material": "amorphous SiO₂/largely crystalline HfO₂ with an oxide layer of 75% La and 25% Li", "family": "dipole layers between amorphous silica and largely crystalline hafnia", "design": {"dopant": "La", "codopant": "Li", "share": 25}, "added_cations_1e14_per_cm2": {"La": 5.44, "Li": 1.81}, "method": "Learned potentials made this structure. NEP89 quenched the two films, and PET-MAD relaxed them, and then, with every mass set to 25 u, melted the middle of the stack at 5000 K, held it at 3200 K for 4.5 ps, cooled it to 1400 K in 9 ps and then to 100 K, and relaxed it. r²SCAN at 500 eV (PAW, Γ point, dipole correction) then relaxed it for up to 12 steps, towards 0.12 eV/Å. Atoms tagged 0 stayed where the potentials put them, and those tagged 2 moved as one body. The undoped stacks' and crystalline oxides' values were calculated beforehand in the DFT code, with the same PAW files. A threshold shift is the vacuum step of a blank, which is the same stack with a layer of HfO₂, less this stack's.", "check_against_measurements": "This method missed its check: for six elements, differences between mean shifts were 0.32 V off, where 0.25 was allowed and predicting no change gives 0.44. That supports a large change's direction, and not its size. The other quantities are unchecked. No measured shift was compared for Li.", "limits": "There is no silicon channel, gate metal or fixed charge, and the layer was put at the interface by hand. The potentials have no explicit long-range electrostatics. PET-MAD's energies favour large dipoles more than r²SCAN's do, so it probably exaggerates differences between layers. The slab's free faces can set its gap. The melt's height is fixed by an assumed volume for each oxide, which the added thickness mostly repeats.", "note": "This is one small glass. Its step scatters from glass to glass by 0.6 to 1.2 V, depending on the layer, so only the mean of many is a prediction. A state's shares are as the DFT code divides it among the atoms, and another division would give other shares.", "zero_of_the_shifts": "The blank only adds HfO₂ to HfO₂, which should shift nothing, yet its vacuum step lies 0.26 ± 0.05 V from that of the stack with no layer, for an unknown cause. So the zero of these shifts is unsure by about that much, and those from the blank were mostly more negative than the measured ones.", "threshold_shift_of_all_cells_V": {"mean": -0.738, "standard_error": 0.068, "cells": 127, "mean_from_the_stack_with_no_layer": -0.471}, "r2SCAN": {"vacuum_step_hafnia_less_silica_eV": -0.918, "slab_gap_eV": 4.53, "highest_filled_state_shares": {"O": 0.93, "Si": 0.01, "Hf": 0.01, "Li": 0.0, "La": 0.05}, "lowest_empty_state_shares": {"O": 0.41, "Si": 0.0, "Hf": 0.58, "Li": 0.0, "La": 0.01}, "threshold_shift_V": -0.032, "largest_force_left_eV_per_angstrom": 0.057, "dopants": {"La": {"effective_coordination_number": 5.66, "oxygen_bond_angstrom": 2.432, "share_of_its_oxygens_on_Si": 0.36, "share_of_its_oxygens_on_Hf": 0.64}, "Li": {"effective_coordination_number": 2.86, "oxygen_bond_angstrom": 1.949, "share_of_its_oxygens_on_Si": 0.5, "share_of_its_oxygens_on_Hf": 0.67}}, "Si_O_Si_bridges": 44, "oxygens_on_one_Si": 8, "O_O_bonds": 0}, "structure_from_the_learned_potentials": {"cell_angstrom": [10.5, 10.5, 29.0], "elements": "O O O O Si O O Si O O O Si O O Si O O Si O O O O O O O O O O Si O Si O Si O O Si O Si O O O O Si O Si O O Si O O Si Si Si O O Si O O O O O Si Si O Si Si O Si Si Si O O O O O O O O O O Hf Hf Hf Hf Hf O Hf O O Hf Hf O O O O O O O O Hf O O O Hf Hf O Hf O O Hf Hf O Hf O O Hf O O O O O O Hf O O Hf Hf Hf O O Hf Hf Hf O Hf O O O O O O O O O Li O O La La O La O O O La La Li O O O La O", "tags": "010000101011000010001100101101100111011101101010101010001111111000110110212121212221211122121222221122121221111222212111122112112111222211111221111111111111111111", "positions_angstrom": [[1.927, 1.31, 7.678], [9.454, 5.896, 11.902], [3.949, 4.829, 5.906], [0.362, 1.265, 5.557], [1.901, 1.433, 6.045], [4.692, 8.739, 5.422], [7.948, 5.778, 14.198], [2.369, 4.428, 6.036], [1.186, 1.843, 12.558], [0.579, 6.617, 7.48], [1.401, 6.777, 11.329], [4.512, 2.846, 11.594], [9.398, 4.539, 7.257], [5.057, 4.369, 8.107], [8.849, 8.543, 6.102], [2.846, 0.21, 5.53], [2.737, 6.448, 13.468], [0.757, 1.27, 8.794], [10.086, 7.746, 5.381], [2.122, 8.178, 5.901], [9.635, 0.253, 12.073], [9.968, 7.68, 9.977], [7.41, 8.107, 5.469], [7.438, 3.297, 8.483], [4.702, 1.292, 12.05], [5.612, 6.641, 6.716], [5.958, 6.956, 11.918], [4.922, 7.843, 9.548], [5.364, 5.053, 6.676], [1.655, 4.322, 12.0], [5.553, 0.201, 11.251], [6.166, 9.104, 7.54], [8.04, 3.655, 7.006], [3.127, 2.709, 10.735], [0.096, 5.152, 9.602], [9.696, 8.95, 9.02], [9.86, 1.13, 7.989], [0.265, 0.589, 13.17], [5.271, 9.394, 12.168], [0.751, 2.286, 10.032], [2.357, 2.89, 5.483], [8.523, 9.749, 9.82], [9.308, 5.345, 13.454], [6.804, 4.389, 6.195], [1.644, 2.817, 11.317], [1.598, 4.3, 7.492], [7.868, 8.789, 12.238], [5.981, 8.136, 6.233], [7.106, 0.64, 11.409], [1.528, 5.65, 5.282], [6.377, 8.29, 12.692], [9.491, 1.085, 6.402], [6.168, 4.046, 9.253], [8.904, 10.156, 5.951], [3.611, 9.394, 7.728], [0.962, 7.053, 5.963], [6.195, 8.282, 14.268], [1.136, 9.804, 13.627], [6.326, 5.547, 9.876], [0.538, 9.989, 9.136], [5.658, 3.117, 10.464], [8.335, 10.092, 11.382], [5.221, 6.563, 10.535], [8.875, 8.168, 7.676], [4.966, 9.235, 8.619], [0.256, 5.11, 7.995], [3.812, 5.819, 10.977], [10.44, 6.348, 10.716], [3.306, 9.262, 6.129], [2.538, 5.777, 12.029], [5.155, 10.441, 9.692], [8.444, 2.309, 6.182], [2.596, 6.623, 23.656], [2.567, 0.32, 20.063], [2.591, 1.374, 23.659], [5.499, 8.595, 16.761], [6.093, 9.063, 23.715], [9.592, 2.768, 19.74], [4.34, 1.413, 21.705], [6.147, 0.273, 20.079], [9.594, 5.252, 22.185], [4.344, 2.667, 23.289], [0.845, 7.915, 23.287], [9.594, 4.207, 18.264], [7.842, 7.916, 23.286], [7.876, 8.269, 17.969], [0.929, 6.868, 19.632], [9.612, 0.252, 19.986], [7.843, 1.416, 21.704], [0.844, 2.665, 23.288], [0.901, 1.618, 19.538], [2.594, 9.064, 23.718], [5.861, 1.567, 15.244], [0.845, 4.137, 21.899], [0.84, 1.415, 21.703], [2.594, 3.815, 23.716], [9.592, 6.62, 23.657], [7.841, 6.666, 21.702], [7.828, 5.619, 18.039], [1.2, 10.396, 15.813], [6.092, 6.622, 23.657], [9.594, 3.811, 23.71], [2.579, 5.487, 20.046], [2.596, 0.002, 22.19], [9.531, 9.571, 18.183], [6.093, 1.374, 23.659], [6.093, 5.252, 22.186], [4.486, 0.218, 18.036], [9.576, 5.552, 20.01], [7.882, 6.9, 19.562], [4.301, 1.596, 19.53], [7.843, 9.389, 21.899], [6.094, 0.002, 22.189], [9.594, 9.06, 23.71], [6.094, 3.814, 23.714], [7.833, 1.688, 19.575], [4.341, 6.664, 21.7], [0.761, 0.352, 17.854], [5.948, 8.035, 19.63], [2.63, 2.796, 19.744], [6.143, 5.524, 20.024], [4.343, 4.137, 21.899], [4.343, 7.914, 23.287], [10.357, 8.874, 16.463], [7.856, 0.322, 17.998], [7.844, 2.667, 23.287], [6.191, 9.583, 18.343], [6.049, 4.257, 18.305], [4.344, 9.387, 21.9], [4.359, 5.668, 18.081], [2.598, 4.266, 18.259], [4.28, 6.873, 19.628], [9.595, 0.002, 22.187], [0.847, 9.388, 21.9], [2.594, 5.252, 22.186], [7.843, 4.138, 21.898], [6.038, 2.767, 19.742], [7.788, 3.067, 17.965], [4.304, 3.093, 17.872], [9.825, 8.073, 19.514], [0.888, 3.132, 18.035], [9.594, 1.37, 23.66], [0.842, 6.663, 21.702], [2.606, 9.02, 15.896], [2.791, 9.724, 18.561], [0.124, 5.837, 14.318], [9.356, 3.708, 13.508], [7.795, 2.983, 15.281], [0.815, 3.397, 14.862], [4.408, 3.714, 12.917], [4.655, 10.074, 15.245], [2.476, 4.596, 16.157], [6.147, 4.482, 16.189], [9.605, 3.952, 16.264], [1.608, 6.844, 15.721], [4.291, 3.257, 15.234], [1.652, 8.206, 12.685], [0.837, 5.773, 17.975], [2.534, 1.407, 15.449], [2.604, 7.943, 19.176], [7.011, 6.856, 15.972], [10.248, 1.136, 14.638]]}, "structure_after_r2SCAN": {"cell_angstrom": [10.5, 10.5, 29.0], "elements": "O O O O Si O O Si O O O Si O O Si O O Si O O O O O O O O O O Si O Si O Si O O Si O Si O O O O Si O Si O O Si O O Si Si Si O O Si O O O O O Si Si O Si Si O Si Si Si O O O O O O O O O O Hf Hf Hf Hf Hf O Hf O O Hf Hf O O O O O O O O Hf O O O Hf Hf O Hf O O Hf Hf O Hf O O Hf O O O O O O Hf O O Hf Hf Hf O O Hf Hf Hf O Hf O O O O O O O O O Li O O La La O La O O O La La Li O O O La O", "tags": "010000101011000010001100101101100111011101101010101010001111111000110110212121212221211122121222221122121221111222212111122112112111222211111221111111111111111111", "positions_angstrom": [[1.927, 1.31, 7.678], [9.633, 5.951, 11.859], [3.949, 4.829, 5.906], [0.362, 1.265, 5.557], [1.901, 1.433, 6.045], [4.692, 8.739, 5.422], [8.226, 5.53, 14.047], [2.369, 4.428, 6.036], [1.393, 1.789, 12.367], [0.579, 6.617, 7.48], [1.582, 6.774, 11.127], [4.515, 2.843, 11.475], [9.398, 4.539, 7.257], [5.057, 4.369, 8.107], [8.849, 8.543, 6.102], [2.846, 0.21, 5.53], [2.955, 6.511, 13.227], [0.757, 1.27, 8.794], [10.086, 7.746, 5.381], [2.122, 8.178, 5.901], [9.729, 0.321, 11.919], [10.037, 7.732, 9.954], [7.41, 8.107, 5.469], [7.438, 3.297, 8.483], [4.74, 1.313, 11.997], [5.612, 6.641, 6.716], [6.066, 6.962, 11.806], [4.943, 7.846, 9.509], [5.364, 5.053, 6.676], [1.777, 4.33, 11.83], [5.619, 0.211, 11.248], [6.166, 9.104, 7.54], [8.04, 3.655, 7.006], [3.196, 2.67, 10.524], [0.11, 5.159, 9.583], [9.729, 8.974, 8.984], [9.86, 1.13, 7.989], [0.449, 0.544, 12.947], [5.427, 9.411, 12.209], [0.739, 2.364, 9.95], [2.357, 2.89, 5.483], [8.547, 9.82, 9.701], [9.608, 5.196, 13.314], [6.804, 4.389, 6.195], [1.736, 2.835, 11.158], [1.598, 4.3, 7.492], [8.012, 8.808, 12.068], [5.981, 8.136, 6.233], [7.166, 0.682, 11.356], [1.528, 5.65, 5.282], [6.569, 8.265, 12.576], [9.491, 1.085, 6.402], [6.204, 4.073, 9.225], [8.904, 10.156, 5.951], [3.611, 9.394, 7.728], [0.962, 7.053, 5.963], [6.527, 8.153, 14.152], [1.336, 9.748, 13.294], [6.454, 5.592, 9.747], [0.578, 10.016, 9.132], [5.734, 3.172, 10.463], [8.414, 10.158, 11.264], [5.33, 6.56, 10.43], [8.875, 8.168, 7.676], [4.966, 9.235, 8.619], [0.256, 5.11, 7.995], [3.958, 5.743, 10.796], [10.564, 6.397, 10.648], [3.306, 9.262, 6.129], [2.693, 5.754, 11.844], [5.17, 10.423, 9.708], [8.444, 2.309, 6.182], [3.085, 6.384, 23.283], [3.054, 0.072, 19.668], [3.081, 1.135, 23.286], [5.735, 8.214, 16.665], [6.583, 8.824, 23.341], [10.08, 2.518, 19.407], [4.83, 1.174, 21.331], [6.624, 0.018, 19.718], [10.083, 5.013, 21.811], [4.833, 2.428, 22.916], [1.334, 7.676, 22.913], [10.069, 3.968, 17.948], [8.332, 7.677, 22.913], [8.306, 8.015, 17.615], [1.421, 6.653, 19.28], [10.064, -0.002, 19.624], [8.332, 1.177, 21.331], [1.333, 2.426, 22.914], [1.38, 1.39, 19.178], [3.084, 8.825, 23.345], [6.304, 1.316, 14.89], [1.334, 3.898, 21.525], [1.329, 1.176, 21.329], [3.083, 3.576, 23.343], [10.082, 6.381, 23.283], [8.33, 6.427, 21.328], [8.294, 5.352, 17.706], [1.55, 10.251, 15.474], [6.581, 6.384, 23.283], [10.083, 3.572, 23.336], [3.081, 5.276, 19.674], [3.085, -0.237, 21.816], [9.971, 9.328, 17.826], [6.583, 1.135, 23.286], [6.583, 5.013, 21.812], [4.991, 0.016, 17.648], [10.064, 5.316, 19.66], [8.37, 6.647, 19.212], [4.761, 1.361, 19.17], [8.332, 9.15, 21.525], [6.583, -0.236, 21.816], [10.084, 8.821, 23.337], [6.584, 3.575, 23.34], [8.324, 1.42, 19.214], [4.831, 6.425, 21.326], [1.165, 0.143, 17.503], [6.468, 7.789, 19.378], [3.096, 2.57, 19.42], [6.628, 5.272, 19.673], [4.833, 3.898, 21.526], [4.832, 7.675, 22.913], [10.807, 8.637, 16.125], [8.308, 0.068, 17.619], [8.333, 2.428, 22.914], [6.66, 9.304, 18.051], [6.532, 3.968, 18.002], [4.833, 9.148, 21.527], [4.898, 5.426, 17.721], [3.066, 4.045, 17.928], [4.784, 6.656, 19.239], [10.084, -0.237, 21.814], [1.337, 9.149, 21.527], [3.083, 5.013, 21.813], [8.332, 3.9, 21.524], [6.516, 2.498, 19.419], [8.275, 2.802, 17.654], [4.757, 2.843, 17.57], [10.299, 7.824, 19.131], [1.374, 2.907, 17.694], [10.083, 1.131, 23.286], [1.332, 6.424, 21.329], [2.961, 8.884, 15.512], [3.277, 9.483, 18.142], [0.428, 5.679, 14.159], [9.721, 3.57, 13.222], [8.263, 2.658, 15.006], [1.255, 3.28, 14.589], [4.296, 3.736, 12.767], [5.039, 9.865, 15.111], [2.961, 4.416, 15.856], [6.575, 4.126, 15.903], [10.05, 3.725, 15.974], [1.966, 6.721, 15.473], [4.709, 2.964, 14.987], [2.002, 8.205, 12.461], [1.291, 5.54, 17.646], [2.899, 1.23, 15.17], [3.084, 7.705, 18.769], [7.196, 6.526, 15.762], [10.512, 1.038, 14.455]]}, "run_times": ["melt and quench of 2 cells with the learned potential PET-MAD, 64 runs (162 atoms): 2,010 to 5,324 s each on 4 vCPUs (AMD EPYC, Intel Xeon).", "r²SCAN relaxation, 127 runs (162 atoms): 122 to 1,111 s each on 16 vCPUs (AMD EPYC, Intel Xeon).", "HSE06 single point, 4 runs (162 atoms): 418 to 564 s each on 16 vCPUs (AMD EPYC)."]}